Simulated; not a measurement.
{"formula": "HfSn2F8", "space_group": "C2/m", "property": "spin–orbit splittings at the band edges", "method": {"name": "r²SCAN with spin–orbit coupling", "program": "dft", "known_error": "In our tests on 11 semiconductors with no atom heavier than tellurium, r²SCAN's split-off energies were typically 5% under the measured ones (in Carrier and Wei, arXiv:cond-mat/0403409), while its gaps are usually too narrow, and its spin splittings have had only one test against measurement (Sakano et al., arXiv:1205.3005)."}, "notes": ["The bands, and so the gap, were made self-consistent with spin–orbit coupling, with no atom moved.", "The crystal has an inversion, which with time reversal keeps every level twofold, so no band's spins are split.", "Coordinates of k are in the reciprocal axes of the conventional cell.", "The remaining notes are on the crystal's structure and ground state.", "The gap of a halide in r²SCAN+rVV10 is typically 25 to 35% too narrow, by our tests."], "values": {"r²SCAN_gap_without_the_coupling_eV": 4.39, "r²SCAN_gap_with_the_coupling_eV": 4.34, "valence_top_at": "Γ", "conduction_bottom_at": "zone-boundary point k = (0.5, 0.5, −0.5)", "valence_spin_splitting_meV": 0, "valence_spin_splitting_coefficient_α_eV_Å": 0, "conduction_spin_splitting_meV": 0, "conduction_spin_splitting_coefficient_α_eV_Å": 0}, "structure": {"cell": {"a": 9.391, "b": 7.44, "c": 5.437, "beta": 105.53}, "sites": [["Hf", "2a", 0, 0, 0], ["Sn", "4i", 0.3624, 0, 0.6987], ["F", "4i", 0.1253, 0, 0.7538], ["F", "4i", 0.3922, 0, 0.0929], ["F", "8j", 0.126, 0.1922, 0.2092]], "relaxed_in": "r²SCAN+rVV10", "starting_structure": "a calculated one from the Alexandria database"}, "ground_state": {"method": "r²SCAN+rVV10", "program": "dft", "energy_above_hull_meV_per_atom": 44, "magnetic_order": "none"}, "notes_on_the_results": {"notes": ["Without the coupling, neither edge is a threefold level that lies clear of the other bands, so no split-off energy is given."]}, "run_times": {"this_property": ["r²SCAN single point, 2 runs (11 atoms): 5 s (48 k-points) and 26 s (243 k-points) on 4 vCPUs (AMD EPYC).", "r²SCAN single point with band energies, 3 runs (11 atoms, 48 k-points): from 7 s (bands at 30 k-points) to 12 s (bands at 42 k-points) on 4 vCPUs, summing to 30 s.", "r²SCAN+SOC single point with band energies (11 atoms, 48 k-points, with a search for the band edges over many further k-points): 11 s on 16 vCPUs (AMD EPYC).", "Together these used 7.0 vCPU-minutes."]}}